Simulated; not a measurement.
{"formula": "V12IrAl3", "space_group": "Pmmm", "property": "magnetic moments under pressure", "method": {"name": "r²SCAN, from cells of slightly less and more volume with the shape and atoms relaxed, at 0 K", "program": "dft", "known_error": "In our tests of r²SCAN on three strongly magnetic metals, the net moment's fall with pressure was within 12% of the measured one in two of them, but three times too small in YFe₂, and in 29 crystals whose d ln m/d ln V was 1 or more, another meta-GGA found no magnetic order in half, and typically differed by a factor of two in the rest."}, "notes": ["The values leave out spin–orbit coupling."], "caution": "Some of these results are doubtful; see the notes after them.", "structure": {"cell": {"a": 4.769, "b": 4.752, "c": 9.585}, "sites": [["V", "2m", 0, 0.2517, 0], ["V", "2n", 0, 0.2439, 0.5], ["V", "2s", 0.5, 0, 0.1187], ["V", "2s", 0.5, 0, 0.3685], ["V", "4x", 0.2548, 0.5, 0.2471], ["Ir", "1f", 0.5, 0.5, 0], ["Al", "1h", 0.5, 0.5, 0.5], ["Al", "2q", 0, 0, 0.2501]], "relaxed_in": "r²SCAN", "starting_structure": "a calculated one from the Alexandria database"}, "values": {"log_moment_slope_with_log_volume": null, "hydrostatic_bulk_modulus_GPa": 177}, "ground_state": {"method": "r²SCAN", "program": "dft", "energy_above_hull_meV_per_atom": 66, "magnetic_order": "antiferromagnetic", "kind_of_order_is_decided_in_this_method": false}, "notes_on_the_results": {"notes": ["With 2% less and more volume (steps of 0.02 in ln V), and the shape and atoms relaxed, in the same magnetic order, the pressure changes by +3.72 and −3.37 GPa, which is a bulk modulus of 177 GPa. Each 1% of volume changes a by 0.37%, b by 0.33% and c by 0.30%.", "The moments are lost when squeezed, so no slope is given. From the squeezed cell to the stretched one, the integral of the spin density's size is 0.000, 0.127 and 0.201 μB per atom.", "Its elastic constants didn't settle whether the structure is mechanically stable, and these results are for it with its symmetry kept.", "The remaining notes are on the crystal's structure and ground state.", "The magnetic order is undecided, since the lowest states are too close to rank with confidence. DFT often gives a metal weak moments that the real one lacks, so this one's may not be real."]}, "run_times": {"this_property": ["r²SCAN relaxation in a fixed cell, 7 runs (16 atoms, 448 k-points, spin-polarised): from 3.5 min (3 steps) to 8.1 min (5 steps) on 16 vCPUs (Intel Xeon), summing to 43 min."]}}